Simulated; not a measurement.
{"step": "HMe-amd* → Me-amd* + H*", "abbreviations": {"HMe-amd": "N,N'-dimethylacetamidine, C4H10N2", "Me-amd": "N,N'-dimethylacetamidinate, C4H9N2"}, "face": "IrSi(011)", "about": "Part of a network of reactions for the thermal atomic layer deposition of IrSi on itself. The slab was cut from the crystal at rev-vdW-DF2's lattice (a = 5.556, b = 3.295, c = 6.265 Å), and is 7.4 Å thick, with its lowest 50% of atoms held and Si outermost. In rev-vdW-DF2 it had the lowest surface energy, by only 1 to 3%, of 38 endings of 9 low-index faces that aren't polar, each in its smallest cell, at chemical potentials midway between those of the film's equilibria with its two neighbouring solids. In rev-vdW-DF2's tests of this slab with Cl, CO and an adatom, a finer k-mesh than the energies' moved an energy of adsorption by up to 0.03 eV (1.6%), and more held layers by 0.07 eV (4.1%), where the percentages are of those energies' mean size.", "method": "Plane-wave PAW DFT in our DFT code. rev-vdW-DF2 made the structures and vibrations, from starts that learned potentials proposed, and r²SCAN+rVV10, optB88-vdW and RPBE are single points on those structures. optB88-vdW is close kin to rev-vdW-DF2, so their agreement shows little, and RPBE has no dispersion, so it binds large fragments too weakly. A star marks what is adsorbed. Each fragment is alone in its cell on a clean face, where a film that grows is crowded and rough. Energies are electronic, with no zero-point energy unless they say so. The slab is Ir48Si48, with its lowest 48 atoms held, in a cell of 1.57 nm² by 25 Å, with a dipole correction. Its k-mesh is 2×2 shifted for structures and 2×2 shifted for energies, which are extrapolated from a Gaussian smearing of 0.2 eV. Each energy had a search for lower electronic states. rev-vdW-DF2's also tested for a magnet, and the other methods have spin only where it found one. Wavenumbers are with the slab held still, so by the reduced mass the stretch of a bond to one of its atoms is too low, by up to about half where that atom is much the lighter. Reactants and products are each at their lowest found, and apart, from runs that aren't among those timed here. Free molecules and solids were relaxed in rev-vdW-DF2 too, in cells and meshes of their own, and each method has one cutoff for them and the slab. Atoms count as bonded within 1.22 times the sum of their covalent radii plus 0.1 Å, and hollows of different stacking aren't told apart.", "search": "The learned potential PET-MAD began 18 scans and 40 guesses with the bonds half made, and refined the lowest, which it also tried at 24 other places. Another learned potential climbed from 32 copies of the lowest tops. DFT tried 3 of the lowest paths, and a lower one may exist. Moves between sites and conformers are taken to be faster than the step. One calculator jumped between all these structures, which is the likely cause of any warning on its trajectory's energy.", "known_errors": ["Against 15 barriers of small molecules on Ru, Rh, Ir and NiAl, derived from measurements (three are those of functionals that match molecular beams, one of them RPBE), the mean absolute error was 0.41 eV (46% of the mean size) in rev-vdW-DF2, 0.50 (55%) in r²SCAN+rVV10, 0.35 (39%) in optB88-vdW and 0.16 (18%) in RPBE. On average rev-vdW-DF2 put the 7 from the gas 0.56 eV (77%) too low, the 5 splittings on the surface 0.29 eV (31%) too low and the 3 recombinations 0.28 eV (22%) too high. In rev-vdW-DF2, 29 differences between them of over 0.2 eV (0.87 on average) were 58% off, and 86% had the right sign. So rev-vdW-DF2 missed our pass mark (0.2 eV and 25%, with differences under 50% off and 85% right in sign). RPBE met it. Trends between faces are barely tested. No measured case had a halogen, a precursor or a large ligand, or was on Mo or a silicide.", "A random 162 steps were searched again on PET-MAD alone, about three times as hard and from another seed. In rev-vdW-DF2 its top was over 0.1 eV lower (about 14% of a typical barrier) in 24, and that much higher in 11. Only 10 of the lower ones were converged saddles that lead to the products, and those were at most 0.5 eV lower.", "As a test of the program alone, VASP made r²SCAN+rVV10 single points on the same structures for 1099 steps of smaller fragments without spin. Its barriers differed from our DFT code's by a mean 0.004 eV (0.6% of their mean size), and by at most 0.03."], "outcome": "The top is a saddle that was converged on DFT's forces, with a negative curvature along its mode. DFT relaxations from its two sides gave the structures before and after it. Those could stop at 0.05 eV/Å, so either may be a shelf and no true minimum.", "top_above_the_reactants_eV": {"rev-vdW-DF2": 0.74, "r²SCAN+rVV10": 0.75, "optB88-vdW": 0.75, "RPBE": 0.84, "range": "0.10 eV, 13% of their mean size (0.01 eV without RPBE)"}, "top_above_the_free_molecule_eV": {"rev-vdW-DF2": -1.48, "r²SCAN+rVV10": -1.78, "optB88-vdW": -1.48, "RPBE": -0.32, "range": "1.46 eV, 115% of their mean size (0.30 eV without RPBE)", "signs": "agree"}, "reaction_energy_eV": {"rev-vdW-DF2": -0.25, "r²SCAN+rVV10": -0.41, "optB88-vdW": -0.22, "RPBE": -0.15, "range": "0.26 eV, 101% of their mean size (0.19 eV without RPBE)", "signs": "agree"}, "rates": {"about": "By transition-state theory, at kT/h over the highest in free energy of the top and the two sides, with no tunnelling, diffusion or count of equivalent paths. Where two fragments meet, a constant is per site, and is to be multiplied by both coverages. The adsorbate's atoms vibrate harmonically on a rigid slab, with imaginary modes and those under 50 cm⁻¹ raised to that, which understates the entropy of what is loosely bound.", "°C": [200, 300, 400], "forward": {"rev-vdW-DF2_zero_point_change_to_the_top_eV": -0.2, "rev-vdW-DF2_prefactor_over_the_top_at_300_°C_per_s": "7.3e+12", "log10_rate_constant_per_s": {"rev-vdW-DF2": [7.0, 8.1, 8.9], "r²SCAN+rVV10": [6.9, 8.0, 8.8], "optB88-vdW": [6.9, 8.0, 8.8], "RPBE": [6.0, 7.3, 8.1], "range": [1.0, 0.8, 0.8], "range_without_RPBE": [0.1, 0.1, 0.1]}}, "backward": {"rev-vdW-DF2_zero_point_change_to_the_top_eV": -0.09, "rev-vdW-DF2_prefactor_over_the_top_at_300_°C_per_s": "5.3e+13", "log10_rate_constant_per_s": {"rev-vdW-DF2": [4.1, 5.8, 7.1], "r²SCAN+rVV10": [2.3, 4.4, 5.8], "optB88-vdW": [4.4, 6.1, 7.3], "RPBE": [4.2, 5.9, 7.1], "range": [2.1, 1.7, 1.5], "range_without_RPBE": [2.1, 1.7, 1.5]}}, "from_the_gas": {"about": "Of an ideal gas that is trapped at every collision, and then either leaves or takes this step, on 15 sites a nm².", "collisions_per_site_and_s_at_10_Pa": [8700.0, 7900.0, 7300.0], "log10_chance_per_collision": {"rev-vdW-DF2": [0.0, 0.0, 0.0], "r²SCAN+rVV10": [0.0, 0.0, 0.0], "optB88-vdW": [0.0, 0.0, 0.0], "RPBE": [-0.7, -1.3, -1.8], "range": [0.7, 1.3, 1.8], "range_without_RPBE": [0.0, 0.0, 0.0]}}}, "in_rev-vdW-DF2": {"apart": {"HMe-amd*": "N to 1 Si", "Me-amd*": "N to 1 Si (×2)", "H*": "H to 1 Ir"}, "along_the_path": {"before": {"eV_against_the_top_on_the_structures_mesh": -0.74, "parting_N11–H12_Å": 1.04, "bonded": "N to 1 Si"}, "top": {"eV_against_the_top_on_the_structures_mesh": 0.0, "parting_N11–H12_Å": 1.67, "bonded": "N to 1 Si; H to 1 Ir"}, "after": {"eV_against_the_top_on_the_structures_mesh": -0.64, "parting_N11–H12_Å": 2.87, "bonded": "N to 1 Si; N to 1 Ir; H to 1 Ir"}}, "at_the_top": {"bonds_to_the_slab_Å": {"N5–Si(s)": [1.8], "H12–Ir(s)": [1.69]}, "own_bonds_Å": {"C1–N5": 1.46, "N5–C6": 1.36, "C6–C7": 1.51, "C6–N11": 1.31, "N11–C13": 1.44}, "bader_charge_e": -0.51, "bader_charges_e": {"C1": 0.33, "N5": -1.43, "C6": 1.05, "C7": 0.01, "N11": -1.11, "C13": 0.36}, "work_function_eV": {"clean": 4.95, "with_it": 4.12}, "d_band_centre_of_the_bonded_atoms_when_clean_eV": -2.08, "largest_move_of_a_slab_atom_Å": 0.15, "wavenumbers_cm-1": "205i 37 60 62 82 96 129 155 179 250 268 307 358 409 526 547 607 807 832 952 1003 1037 1069 1093 1104 1125 1188 1239 1343 1369 1383 1413 1417 1423 1428 1435 1448 1457 1582 2890 2916 2946 2953 2955 2977 3008 3011 3071", "structure_Å": "C1 0.00 0.00 2.51; H2 0.73 0.68 2.99; H3 0.52 -0.54 1.71; H4 -0.34 -0.75 3.25; N5 -1.12 0.74 1.93; C6 -2.01 1.39 2.73; C7 -1.75 1.44 4.21; H8 -1.82 0.43 4.64; H9 -2.46 2.08 4.72; H10 -0.73 1.80 4.41; N11 -3.05 1.95 2.15; H12 -3.57 1.11 0.80; C13 -4.06 2.67 2.89; H14 -3.68 3.63 3.29; H15 -4.49 2.08 3.72; H16 -4.88 2.91 2.20; Si(s) -1.30 0.81 0.14; Ir(s) -3.62 0.48 -0.76"}}, "notes": ["No barrier was sought between the gas and its adsorbed state."], "run_times": ["a search for a fragment's poses with the learned potential PET-MAD (112 atoms): 994 s on 16 vCPUs (AMD EPYC).", "a search for a step's saddles with the learned potential PET-MAD (112 atoms): 899 s on 16 vCPUs (AMD EPYC).", "rev-vdW-DF2 search for a saddle and its ends in our DFT code, with the learned potential PET-MAD choosing the steps (112 atoms): 2,060 s on 16 vCPUs (Intel Xeon).", "rev-vdW-DF2 relaxation of a slab in our DFT code (96 atoms): 55 s on 16 vCPUs (AMD EPYC).", "rev-vdW-DF2 single point on a slab in our DFT code, with a search for lower electronic states, 3 runs (96 to 112 atoms): 29 to 266 s each on 16 vCPUs (AMD EPYC).", "r²SCAN+rVV10 single point on a slab in our DFT code, with a search for lower electronic states, 2 runs (96 to 112 atoms): 116 to 156 s each on 16 vCPUs (AMD EPYC).", "optB88-vdW single point on a slab in our DFT code, with a search for lower electronic states, 2 runs (96 to 112 atoms): 31 to 47 s each on 16 vCPUs (AMD EPYC).", "RPBE single point on a slab in our DFT code, with a search for lower electronic states, 2 runs (96 to 112 atoms): 21 to 99 s each on 16 vCPUs (AMD EPYC, Intel Xeon).", "searches for saddles and their ends with a learned potential, and not DFT (112 atoms): 17 s on one shared H100.", "rev-vdW-DF2 force constants of an adsorbate by finite differences in our DFT code, 3 runs (112 atoms): 769 to 2,018 s each on 16 vCPUs (AMD EPYC, Intel Xeon)."]}